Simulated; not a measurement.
{"property": "hyperfine couplings of a paramagnetic defect, as ESR and ENDOR would see them", "host": "wurtzite AlN", "formula": "AlN", "defect": "Ga on a site of Al next to Mg on a site of Al", "symbol": "Ga_Al–Mg_Al", "charge": 0, "spin_S": "1/2", "method": "Every coupling is calculated by DFT, and not measured, in the plane-wave PAW program VASP 6.6.1 (a patched build), with the tensors as in Szász, Hornos, Marsman and Gali (Phys. Rev. B 88, 075202). Each is under its method's name: the screened hybrid HSE06; DD-PBE0, an unscreened hybrid with a share of 1/ε∞ = 0.236 of exact exchange (with ε∞ from r²SCAN in our DFT code); the meta-GGA r²SCAN; or the GGA PBEsol. With less exact exchange a trapped carrier tends to spread further. The cell has 160 sites, on r²SCAN's lattice from our DFT code, with the Γ point alone, a cutoff of 405 eV and the PAW files Al_GW, Ga_d_GW, Mg_pv and N. The starting structure and the spin came from an earlier search over sites, shapes and spins, in r²SCAN and HSE06 in our DFT code. HSE06 relaxed it at that spin, aiming at forces under 0.05 eV/Å. Each method was then made self-consistent at that one structure and spin, from HSE06's orbitals. To show the one k-point's error, which is probably smaller in the hybrids, PBEsol was also run on a 2×2×2 Monkhorst–Pack mesh. The contact term includes VASP's perturbative term for the core's polarisation at N, which VASP finds with a GGA's potential in every method. It leaves out the frozen core's polarisation at Al, Ga and Mg. The calculation is scalar-relativistic, with no spin–orbit coupling, and so has no g shift and no orbital term. It has no vibrations either. Nuclear spins, moments and abundances are from EasySpin's table, after Stone (IAEA INDC(NDS)-0658 and 0650).", "lab_check": "For nuclei other than transition-metal guests' own, the method passed its check against 73 measured couplings of 45 centres: HSE06's median error in a coupling's size was 7%, with 65 within 30%. DD-PBE0's was 7%, r²SCAN's 10% and PBEsol's 19%. HSE06's median error in 16 measured quadrupole couplings' sizes was 8%, and 58 of 71 centres had the point group of their source's model. Signs weren't checked, and many of the measured values were read from abstracts or from others' tables. Another 8 measured centres have no finished calculation.", "known_error": "In tests in HSE06 on a few centres, the largest coupling of the atom with the most spin changed by up to 7% in a cell twice as large (5 centres, in SiC, AlN, Si₃N₄ and HfO₂), by up to 3% with a higher cutoff and finer grids (9 centres), and by under 1% when relaxed further (10). In the first two of those tests, weaker couplings changed by up to 11% and 6%. All of those were at the Γ point. For five more centres in smaller cells of InGaZnO₄, In₂O₃ and ZnO, three of them at a mean-value point, the higher cutoff and finer grids changed none by over 4%. In narrower gaps the spin reaches further, and the errors are larger: for Se⁺ in Si, in PBEsol, 512 sites on a mesh changed the nearest Si's coupling by about 20%, and a weaker one by over a factor of two. Each PAW file was tested on a few small radicals or free ions, against all-electron X2C in PySCF in the same functional, with the coupling's operator by our own code. Each isotope below has VASP's error in a for the worst test with s-like spin, and for the worst with pure p or d spin, whose a comes from polarisation alone, where there was such a test. Those errors are percentages of the all-electron HSE06 value, and a positive one lies on the side away from zero. With p or d spin, much of r²SCAN's and PBEsol's difference from HSE06 in a is this error in the core's treatment, so b and the atoms' spins compare the functionals more fairly. The field gradients weren't tested in that way. Quadrupole couplings of B, Zn, Ga, Ge and In may be somewhat off. Searching 61 defects again, with three times the random moves, found a lower state at 7 of their 183 stable charges (4%).", "definitions": "Couplings are for H = S·A·I, with the state's whole spin S, and include the sign of the isotope's magnetic moment. The isotropic part a is the contact term. The axial part b is half of the dipolar principal value of largest size, so an axial tensor has a + 2b along its axis and a − b across it. At g = 2, 28.0 MHz splits a line by 1 mT. Vzz is the electric field gradient's principal value of largest size, and η is |Vxx − Vyy|/|Vzz|. In the methods other than HSE06, b and Vzz are from the principal values whose axes lie nearest to HSE06's. An atom's spin is the net spin, in electrons, of all the space that is nearer to it than to any other atom, so a vacancy's is shared among its neighbours. The parts by angular momentum are those within its PAW sphere, which misses much of a diffuse orbital and can take in some of a neighbour's. Places are in Å from the defect's middle. They and the axes are in the Cartesian frame of the primitive cell below. A small v is a vacancy.", "notes": ["The quadrupole coupling of Al may be somewhat too small, through its PAW file."], "structure_in_HSE06": {"in_words": "One Mg lies on a 4-fold site of Al, with 4 N at 1.99 to 2.24 Å. One Ga lies on a 4-fold site of Al, with 4 N at 1.92 to 1.96 Å. Those two atoms are 3.22 Å apart.", "atoms_as_element_x_y_z_spin": ["Mg 0.80 0.47 -1.32 0.02", "Ga -0.80 -0.47 1.32 -0.01", "N -2.34 0.50 0.70 0.00", "N -0.75 -2.28 0.70 0.00", "N -0.74 -0.43 3.27 0.06", "N 0.85 0.49 0.92 0.66", "N -0.87 -0.50 -1.79 0.02", "N 2.48 -0.50 -1.78 0.04", "N 0.81 2.40 -1.78 0.04"]}, "spin_on_all_atoms_by_element": {"HSE06": {"Al": -0.01, "Ga": -0.01, "Mg": 0.02, "N": 0.99}, "DD-PBE0": {"Al": -0.01, "Ga": -0.01, "Mg": 0.02, "N": 0.99}, "r²SCAN": {"Al": -0.01, "Ga": -0.01, "Mg": 0.02, "N": 0.99}, "PBEsol": {"Al": 0.01, "Ga": 0.0, "Mg": 0.02, "N": 0.97}, "PBEsol on the mesh": {"Al": 0.02, "Ga": 0.0, "Mg": 0.02, "N": 0.96}}, "isotopes": {"⁶⁹Ga": {"I": "3/2", "γ/2π_MHz/T": 10.248, "Q_barn": 0.171, "natural_abundance_percent": 60.108, "tests_on_radicals": {"with s-like spin": {"all_electron_a_in_HSE06_MHz": 1783, "VASP's_error_percent": {"HSE06": -1, "r²SCAN": -3, "PBEsol": 0}}, "with pure p spin": {"all_electron_a_in_HSE06_MHz": -310, "VASP's_error_percent": {"HSE06": 22, "r²SCAN": 31, "PBEsol": 5}}, "VASP's_error_in_b_in_HSE06_percent": -2}}, "²⁵Mg": {"I": "5/2", "γ/2π_MHz/T": -2.608, "Q_barn": 0.199, "natural_abundance_percent": 10.0, "tests_on_radicals": {"with s-like spin": {"all_electron_a_in_HSE06_MHz": -177, "VASP's_error_percent": {"HSE06": 0, "r²SCAN": -6, "PBEsol": 0}}, "VASP's_error_in_b_in_HSE06_percent": 1}}, "¹⁴N": {"I": "1", "γ/2π_MHz/T": 3.078, "Q_barn": 0.02044, "natural_abundance_percent": 99.632, "tests_on_radicals": {"with s-like spin": {"all_electron_a_in_HSE06_MHz": 127, "VASP's_error_percent": {"HSE06": 2, "r²SCAN": 13, "PBEsol": 5}}, "with pure p spin": {"all_electron_a_in_HSE06_MHz": 26.2, "VASP's_error_percent": {"HSE06": 6, "r²SCAN": 67, "PBEsol": 22}}, "VASP's_error_in_b_in_HSE06_percent": 3}}, "²⁷Al": {"I": "5/2", "γ/2π_MHz/T": 11.103, "Q_barn": 0.1466, "natural_abundance_percent": 100.0, "tests_on_radicals": {"with s-like spin": {"all_electron_a_in_HSE06_MHz": 640, "VASP's_error_percent": {"HSE06": -1, "r²SCAN": -5, "PBEsol": 0}}, "with pure p spin": {"all_electron_a_in_HSE06_MHz": -118, "VASP's_error_percent": {"HSE06": 4, "r²SCAN": 11, "PBEsol": -4}}, "VASP's_error_in_b_in_HSE06_percent": 0}}}, "about_the_shells": "No symmetry was imposed on the runs. The approximate point group has those of the crystal's operations that keep the nearby atoms within 0.07 Å (0.2 Å in a flexible network, if its bonds match), and the main spins and their couplings within 15%, in HSE06 or on a mesh if one was run. Spins and tensors are averaged over it, since the supercell and its k-point often have less symmetry than the defect. Where they split like nuclei by more than that, the group found is too low. A shell is the nuclei of one element that lie about as far from the defect's middle and whose principal values match within about 5% of the largest, by symmetry or by chance. Its values are their mean, and its place, neighbours and axis are those of one of them. Only the defect's own atoms, those with the most spin and the most strongly coupled are given, and none that lies nearly as close to the defect's image in the next cell. The values are for one frozen structure, whose spin can be gathered on fewer atoms than ESR finds. A real centre that hops or tunnels between like distortions shows their average, and one on another of the host's sites may differ.", "approximate_point_group": "Cs", "shells": [{"nucleus": "⁶⁹Ga", "count": 1, "role": "the defect's own", "place_Å": "-0.80 -0.47 1.32", "from_the_nearest_atom_with_the_most_spin_Å": 1.96, "neighbours": "4 N at 1.92 to 1.96 Å", "spin_on_each_atom": {"HSE06": -0.006, "DD-PBE0": -0.006, "r²SCAN": -0.005, "PBEsol": 0.0, "PBEsol on the mesh": 0.0}, "spin_in_its_sphere_in_HSE06": {"s": -0.005, "p": -0.008, "d": 0.009}, "isotropic_a_MHz": {"HSE06": -95.6, "DD-PBE0": -94.7, "r²SCAN": -89.7, "PBEsol": -59.7, "PBEsol on the mesh": -62.2}, "axial_b_MHz": {"HSE06": 2.31, "DD-PBE0": 2.37, "r²SCAN": 2.91, "PBEsol": 3.21, "PBEsol on the mesh": 3.43}, "principal_values_in_HSE06_MHz": [-98.0, -97.9, -91.0], "axis_of_b_in_HSE06": "-0.56 -0.32 0.76", "quadrupole_coupling_eQVzz/h_MHz": {"HSE06": 19.3, "DD-PBE0": 19.3, "r²SCAN": 17.4, "PBEsol": 15.4, "PBEsol on the mesh": 15.8}, "η_in_HSE06": 0.48}, {"nucleus": "²⁵Mg", "count": 1, "role": "the defect's own", "place_Å": "0.80 0.47 -1.32", "from_the_nearest_atom_with_the_most_spin_Å": 2.24, "neighbours": "4 N at 1.99 to 2.24 Å", "spin_on_each_atom": {"HSE06": 0.022, "DD-PBE0": 0.022, "r²SCAN": 0.019, "PBEsol": 0.018, "PBEsol on the mesh": 0.019}, "spin_in_its_sphere_in_HSE06": {"s": -0.004, "p": 0.006, "d": 0.005}, "isotropic_a_MHz": {"HSE06": 8.79, "DD-PBE0": 8.76, "r²SCAN": 6.6, "PBEsol": 3.63, "PBEsol on the mesh": 3.9}, "axial_b_MHz": {"HSE06": -1.78, "DD-PBE0": -1.77, "r²SCAN": -1.49, "PBEsol": -1.1, "PBEsol on the mesh": -1.22}, "principal_values_in_HSE06_MHz": [10.6, 10.6, 5.23], "axis_of_b_in_HSE06": "-0.03 -0.02 1.00", "quadrupole_coupling_eQVzz/h_MHz": {"HSE06": 22.5, "DD-PBE0": 22.3, "r²SCAN": 20.6, "PBEsol": 17.5, "PBEsol on the mesh": 18.0}, "η_in_HSE06": 0.03}, {"nucleus": "¹⁴N", "count": 1, "role": "the one with the most spin in HSE06", "place_Å": "0.85 0.49 0.92", "neighbours": "2 Al at 1.90 Å, 1 Ga at 1.96 Å and 1 Mg at 2.24 Å", "spin_on_each_atom": {"HSE06": 0.661, "DD-PBE0": 0.658, "r²SCAN": 0.55, "PBEsol": 0.406, "PBEsol on the mesh": 0.438}, "spin_in_its_sphere_in_HSE06": {"s": 0.015, "p": 0.437}, "isotropic_a_MHz": {"HSE06": 17.9, "DD-PBE0": 17.3, "r²SCAN": 31.9, "PBEsol": 9.33, "PBEsol on the mesh": 10.4}, "core's_part_of_a_in_HSE06_MHz": -31.4, "axial_b_MHz": {"HSE06": 31.4, "DD-PBE0": 31.2, "r²SCAN": 26.7, "PBEsol": 19.0, "PBEsol on the mesh": 20.5}, "principal_values_in_HSE06_MHz": [80.6, -13.7, -13.2], "axis_of_b_in_HSE06": "-0.03 -0.02 1.00", "quadrupole_coupling_eQVzz/h_MHz": {"HSE06": 4.89, "DD-PBE0": 4.87, "r²SCAN": 3.9, "PBEsol": 2.61, "PBEsol on the mesh": 2.88}, "η_in_HSE06": 0.24}, {"nucleus": "²⁷Al", "count": 2, "place_Å": "0.82 2.35 1.32", "from_the_nearest_atom_with_the_most_spin_Å": 1.9, "neighbours": "4 N at 1.87 to 1.90 Å", "spin_on_each_atom": {"HSE06": -0.004, "DD-PBE0": -0.004, "r²SCAN": -0.004, "PBEsol": 0.0, "PBEsol on the mesh": 0.0}, "spin_in_its_sphere_in_HSE06": {"s": -0.003, "p": -0.005, "d": 0.004}, "isotropic_a_MHz": {"HSE06": -26.0, "DD-PBE0": -25.8, "r²SCAN": -22.6, "PBEsol": -15.8, "PBEsol on the mesh": -16.6}, "axial_b_MHz": {"HSE06": 1.02, "DD-PBE0": 1.02, "r²SCAN": 0.67, "PBEsol": 0.54, "PBEsol on the mesh": 0.63}, "principal_values_in_HSE06_MHz": [-27.5, -26.5, -23.9], "axis_of_b_in_HSE06": "-0.04 0.97 0.24", "quadrupole_coupling_eQVzz/h_MHz": {"HSE06": 5.43, "DD-PBE0": 5.42, "r²SCAN": 4.85, "PBEsol": 4.49, "PBEsol on the mesh": 4.58}, "η_in_HSE06": 0.51}, {"nucleus": "¹⁴N", "count": 1, "place_Å": "-0.74 -0.43 3.27", "from_the_nearest_atom_with_the_most_spin_Å": 2.99, "neighbours": "3 Al at 1.88 to 1.89 Å and 1 Ga at 1.95 Å", "spin_on_each_atom": {"HSE06": 0.065, "DD-PBE0": 0.065, "r²SCAN": 0.071, "PBEsol": 0.067, "PBEsol on the mesh": 0.071}, "spin_in_its_sphere_in_HSE06": {"s": 0.002, "p": 0.047}, "isotropic_a_MHz": {"HSE06": 2.68, "DD-PBE0": 2.6, "r²SCAN": 4.18, "PBEsol": 1.78, "PBEsol on the mesh": 1.7}, "core's_part_of_a_in_HSE06_MHz": -3.51, "axial_b_MHz": {"HSE06": 3.59, "DD-PBE0": 3.61, "r²SCAN": 3.86, "PBEsol": 3.44, "PBEsol on the mesh": 3.63}, "principal_values_in_HSE06_MHz": [9.86, -0.93, -0.88], "axis_of_b_in_HSE06": "-0.32 -0.18 0.93", "quadrupole_coupling_eQVzz/h_MHz": {"HSE06": 1.41, "DD-PBE0": 1.41, "r²SCAN": 1.46, "PBEsol": 1.43, "PBEsol on the mesh": 1.43}, "η_in_HSE06": 0.03}, {"nucleus": "¹⁴N", "count": 2, "place_Å": "0.81 2.27 3.21", "from_the_nearest_atom_with_the_most_spin_Å": 2.9, "neighbours": "4 Al at 1.89 to 1.90 Å", "spin_on_each_atom": {"HSE06": 0.054, "DD-PBE0": 0.054, "r²SCAN": 0.057, "PBEsol": 0.055, "PBEsol on the mesh": 0.057}, "spin_in_its_sphere_in_HSE06": {"s": 0.002, "p": 0.04}, "isotropic_a_MHz": {"HSE06": 2.71, "DD-PBE0": 2.63, "r²SCAN": 3.69, "PBEsol": 1.6, "PBEsol on the mesh": 1.51}, "core's_part_of_a_in_HSE06_MHz": -2.94, "axial_b_MHz": {"HSE06": 3.06, "DD-PBE0": 3.06, "r²SCAN": 3.19, "PBEsol": 2.88, "PBEsol on the mesh": 2.99}, "principal_values_in_HSE06_MHz": [8.82, -0.37, -0.33], "axis_of_b_in_HSE06": "0.01 0.54 0.84", "quadrupole_coupling_eQVzz/h_MHz": {"HSE06": 0.34, "DD-PBE0": 0.34, "r²SCAN": 0.33, "PBEsol": 0.31, "PBEsol on the mesh": 0.3}, "η_in_HSE06": 0.26}, {"nucleus": "¹⁴N", "count": 2, "place_Å": "2.48 -0.50 -1.78", "from_the_nearest_atom_with_the_most_spin_Å": 3.31, "neighbours": "3 Al at 1.84 to 1.88 Å and 1 Mg at 1.99 Å", "spin_on_each_atom": {"HSE06": 0.042, "DD-PBE0": 0.042, "r²SCAN": 0.051, "PBEsol": 0.052, "PBEsol on the mesh": 0.056}, "spin_in_its_sphere_in_HSE06": {"s": 0.001, "p": 0.03}, "isotropic_a_MHz": {"HSE06": 1.68, "DD-PBE0": 1.62, "r²SCAN": 2.69, "PBEsol": 0.97, "PBEsol on the mesh": 1.06}, "core's_part_of_a_in_HSE06_MHz": -2.19, "axial_b_MHz": {"HSE06": 2.28, "DD-PBE0": 2.29, "r²SCAN": 2.69, "PBEsol": 2.59, "PBEsol on the mesh": 2.74}, "principal_values_in_HSE06_MHz": [6.24, -0.6, -0.59], "axis_of_b_in_HSE06": "-0.58 0.33 0.74", "quadrupole_coupling_eQVzz/h_MHz": {"HSE06": 0.52, "DD-PBE0": 0.52, "r²SCAN": 0.55, "PBEsol": 0.56, "PBEsol on the mesh": 0.53}, "η_in_HSE06": 0.95}, {"nucleus": "²⁷Al", "count": 1, "place_Å": "0.82 0.47 3.81", "from_the_nearest_atom_with_the_most_spin_Å": 2.89, "neighbours": "4 N at 1.88 to 1.89 Å", "spin_on_each_atom": {"HSE06": -0.005, "DD-PBE0": -0.005, "r²SCAN": -0.005, "PBEsol": -0.002, "PBEsol on the mesh": -0.002}, "spin_in_its_sphere_in_HSE06": {"p": -0.002, "d": -0.001}, "isotropic_a_MHz": {"HSE06": 4.28, "DD-PBE0": 4.32, "r²SCAN": 2.23, "PBEsol": 0.77, "PBEsol on the mesh": 2.55}, "axial_b_MHz": {"HSE06": 0.42, "DD-PBE0": 0.42, "r²SCAN": 0.38, "PBEsol": 0.32, "PBEsol on the mesh": 0.35}, "principal_values_in_HSE06_MHz": [5.12, 3.9, 3.82], "axis_of_b_in_HSE06": "-0.13 -0.08 0.99", "quadrupole_coupling_eQVzz/h_MHz": {"HSE06": 1.29, "DD-PBE0": 1.29, "r²SCAN": 1.44, "PBEsol": 1.61, "PBEsol on the mesh": 1.52}, "η_in_HSE06": 0.42}], "agreement_between_methods": {"about": "Each is against HSE06. The overlap is 1 − Σ|s − s′|/Σ(|s| + |s′|) over all atoms, and is 1 where their spins are the same. The counts and the mean are over the shells above that have a principal value of 5 MHz or more in HSE06, and the mean is of the changes' sizes, in the principal value whose axis lies nearest to that of HSE06's largest. DD-PBE0 has nearly HSE06's share of exact exchange in this host, so their agreement is little test.", "DD-PBE0": {"overlap_of_the_atoms'_spins": 1.0, "shells_with_the_same_sign_of_a": "8 of 8", "same_strongest_shell": true, "mean_change_in_the_largest_principal_value_percent": 1}, "r²SCAN": {"overlap_of_the_atoms'_spins": 0.89, "shells_with_the_same_sign_of_a": "8 of 8", "same_strongest_shell": true, "mean_change_in_the_largest_principal_value_percent": 19}, "PBEsol": {"overlap_of_the_atoms'_spins": 0.75, "shells_with_the_same_sign_of_a": "8 of 8", "same_strongest_shell": true, "mean_change_in_the_largest_principal_value_percent": 34}}, "host_crystal": {"space_group": "P6_3mc", "primitive_cell_Å": ["3.1071 0.0000 0.0000", "-1.5536 2.6908 0.0000", "0.0000 0.0000 4.9789"], "supercell_matrix": [[-4, 0, 0], [1, -2, 2], [2, 5, 0]], "nearest_image_Å": 12.4}, "run_times": ["a rough start in PBEsol or PBEsol+U, an HSE06 relaxation, and the couplings in HSE06 and then in the three other methods, and in PBEsol on a mesh, in VASP (160 atoms): 3,307 s on 16 vCPUs (AMD EPYC)."]}